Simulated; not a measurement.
{"title": "Later ligand exchange, on amorphous SiO₂ with 4.1 OH per nm²: first B(OMe)₃ binds at O–H and loses OMe as MeOH; and in this step the grafted group loses OMe as MeOH to another O–H", "sort": "later ligand exchange", "process": "Steps of this sort occur in a precursor's half-cycle of atomic layer deposition. These molecules and this surface are one of many combinations that were calculated for comparison, and need not be a working process.", "equation": "O–H* + O–B(OMe)₂* → (O)₂B(OMe)* + MeOH", "notation": "A star marks what is bound to the surface. The atoms before a grafted atom count the surface's hydrogens that its ligands have taken, and it may be bonded to more. OMe is methoxo.", "surface": "amorphous SiO₂ with 4.1 OH per nm², carrying the product of O–H* + B(OMe)₃ → O–B(OMe)₂* + MeOH. Its B atom is bonded to one O of the face's own", "molecules": ["B(OMe)₃, trimethoxyborane", "MeOH, methanol"], "series": [{"series": "on amorphous SiO₂ with 4.1 OH per nm²: first M(OMe)₃ binds at O–H and loses OMe as MeOH; and in this step the grafted group loses OMe as MeOH to another O–H", "what_changes": "the central atom M", "here": "B"}, {"series": "on amorphous SiO₂ with 4.1 OH per nm²: first BL₃ binds at O–H and loses L as HL; and in this step the grafted group loses L as HL to another O–H", "what_changes": "the ligand L", "here": "OMe"}], "method": {"slab": "The slab was cut from a glass that the learned potential PET-MAD-S 1.6 quenched from the melt, and that r²SCAN+rVV10 relaxed to zero stress. Its lower part is held, and the cut bonds there are capped with H or OH. That potential chose which silanols to condense, and annealed the top, and r²SCAN+rVV10 then chose among several forms. This is one patch of 1.5 nm² of one glass, whose sites differ from each other and from other patches'. It has strained small rings, and hollows about 5 Å deep. The first exchange was kept to silanols with another Si's within 3.2 Å, so that a second is in reach. For this record DFT relaxed all but the 34 held atoms of the slab's 111 (BSi₂₉C₂H₁₇O₆₂), in a periodic cell of 12.05 by 12.04 Å at 91° (1.45 nm²) that is 27.5 Å high. Any DFT that went into making the slab beforehand, as for its lattice constants, was done in our DFT code, another plane-wave PAW code.", "dft": "Plane-wave PAW DFT in VASP 6.6.1, with a cutoff of 500 eV, the Γ point alone, Gaussian smearing of 0.01 eV and a dipole correction. Each gas is one molecule in a box, at the same cutoff. The PAW datasets are VASP's B_GW, C_GW_new, H_GW, O_GW_new and Si, whose projectors are applied in real space on slabs. Structures were converged on r²SCAN+rVV10's own forces, to 0.03 eV/Å unless a doubt says otherwise, by our optimiser, in which a learned potential only chooses the next point. Each energy is then a single point from a fresh start, with its total moment held at a whole number. Where a closed shell on a slab had orbitals that polarise easily, or a narrow gap, a start with opposed moments was tried too, and a triplet if that won, if the gap was narrow or, in r²SCAN+rVV10, if one atom had filled and empty levels close together. A molecule with a small gap was tried at other total moments. Other methods began from r²SCAN+rVV10's moments, and on a slab kept an open shell's total. The lowest state is given, and that search can miss a lower one. The values in HSE06-D3(BJ), rev-vdW-DF2 and RPBE are such single points on r²SCAN+rVV10's structures, and not those methods' own minima or saddles. RPBE has no dispersion term, so can put a state that dispersion binds, as it does a large adsorbed molecule, far too high. Short launches in RPBE start each run, seed its spins, and print the charges of r²SCAN+rVV10's orbitals, which they then hold still. Their energies and forces, of which VASP can warn, aren't used.", "search": "Paths were searched with the potential PET-MAD (PET-MAD-S 1.6, learned from r²SCAN without spin), with D3(BJ) added. From 10 choices of reacting atoms it relaxed 224 poses with the bonds half made, tried to climb from 32 of them to saddles, and drove the bonds from 20 other starts, and found 50 paths, repeats included. The choices were of these sorts: at an OH bonded to one Si, with that group's own hydrogen; at an OH bonded to one Si, with the proton of a neighbour, an OH bonded to one Si. A second learned potential made 189 further searches for saddles. 4 of the lowest paths were then tried in DFT. The record gives one that runs downhill from the gas if there is one, and otherwise the lowest, preferring those without side reactions. Each saddle has a negative curvature in DFT, and was followed down on both sides. A lower path, or another reaction altogether, may exist.", "clusters": "A value “on a cluster” is the slab's in HSE06-D3(BJ), plus the named method's less HSE06-D3(BJ)'s on CH13BO5Si2, which is cut from each structure around the reacting atoms, with H on its 8 cut bonds. A gas is its own cluster. Those runs are PySCF's, all-electron and scalar-relativistic (X2C), with density fitting and no counterpoise correction. The functionals are in x2c-TZVPPall with added diffuse functions, and the VV10 and rVV10 terms are evaluated on densities that were converged without them. CCSD(T) is on restricted Hartree–Fock orbitals in x2c-TZVPPall, with a frozen core, and without the empty natural orbitals that MP2 and HSE06 hardly fill. MP2 adds those orbitals and the step to x2c-QZVPPall with diffuse functions, without extrapolating. Whatever the cluster leaves out, such as most of a molecule's binding by dispersion, stays the hybrid's. As a test of the cut, the change from r²SCAN+rVV10 to HSE06-D3(BJ) in the barrier differs by 0.08 eV between cluster and slab, or 9% of that value. In six other cases, ωB97M-V's values on a cluster lay a mean 0.07 eV (6%) from its values on the whole slab in our DFT code, mostly binding more, and 0.19 eV (25%) for one adsorption.", "zero_point_terms": "They are harmonic, from the vibrations of 14 atoms at and around the reacting bonds, with all the others held. Each is for r²SCAN+rVV10's own states, and needn't suit a method whose value is between others. DFT's are from central differences of 0.03 Å, which soften the turning of an X–H, so that a free H₂'s or HF's reads up to about 200i cm⁻¹. "}, "known_errors": ["This sort of step missed our check against measurements. Against 4 measured apparent activation energies, of silanes with silica's OH and of water with Al–CH₃, with zero-point terms added, r²SCAN+rVV10 was off by 0.27 eV on average (31% of their mean size), and too low in 2. On the same structures the error was 0.26 eV (30%) in HSE06-D3(BJ), 0.28 eV (33%) in rev-vdW-DF2, 0.48 eV (56%) in RPBE. Of 5 differences over 0.3 eV between those cases, r²SCAN+rVV10 had the right sign in 3, and was off by 0.45 eV (55%) on average. One reference was measured in supercritical CO₂, and one is our slope through two measured rates. No barrier of a metal precursor, or on a nitride, was checked. As a rough test of energies, one molecule's ligand exchanges in r²SCAN+rVV10 released this share of a whole cycle's measured heat, which includes the film's condensation: 72% for Al₂O₃. These checks, and any counts of repeated searches, are from calculations in our DFT code, another code. On our DFT code's structures for 81 cases, VASP's barriers and energies differed from that code's by a mean 0.016 eV in r²SCAN+rVV10 (1.4% of their mean size), by 0.009 eV or less in HSE06-D3(BJ) and RPBE (under 1%), and by 0.031 eV in rev-vdW-DF2 (3%). In the 38 quickest of 64 cases that were repeated whole, r²SCAN+rVV10's values differed by a median 0.013 eV (1%). But three of those searches ended with another path or site, and had values up to fourfold, or 1.5 eV, apart.", "In 97 random steps of this kind, searched with one potential, a second search with twice the tries found a path more than 0.1 eV lower, or one with no barrier, in 16, where barriers averaged 0.9 eV. Three slower ones hadn't ended, and neither search can find a mechanism that wasn't among its routes.", "In our DFT code, a finer k-mesh moved barriers and reaction energies by under 0.01 eV on average (under 1%), and by 0.17 eV at most.", "Energies are electronic ones, extrapolated to no smearing, with no zero-point, thermal or entropy terms and no spin–orbit coupling. They hold for this slab and coverage, and the slab's size wasn't varied for this case."], "reacting_bonds": {"site_and_mechanism": "at an OH bonded to one Si, with the proton of a neighbour, an OH bonded to one Si", "bonds_to_form": ["H99–O103", "B101–O96"], "bonds_to_break": ["O98–H99"], "pairs_that_the_search_drew_together": ["H97–O98"], "bonds_free_to_break_or_stay": ["B101–O103", "O96–H97"]}, "outcome": "One saddle was found on the path. The path's largest rise is from the surface before the step to the products apart.", "values": [{"quantity": "barrier", "definition": "The energy of the saddle less that of the surface before the step. The path itself starts 0.26 eV above the latter, and no barrier between those two was calculated.", "eV": {"r²SCAN+rVV10": 0.85, "CCSD(T) on a cluster": 0.98, "HSE06-D3(BJ)": 0.92, "rev-vdW-DF2": 0.81, "RPBE": 0.9, "ωB97M-V on a cluster": 0.98}, "agreement": "The slab's 3 methods with dispersion span 0.11 eV, or 13% of r²SCAN+rVV10's value.", "zero_point_term_to_add_eV": {"r²SCAN+rVV10": -0.15}}, {"quantity": "reverse barrier", "definition": "The energy of the saddle less that of the path's end.", "eV": {"r²SCAN+rVV10": 0.31, "CCSD(T) on a cluster": 0.47, "HSE06-D3(BJ)": 0.34, "rev-vdW-DF2": 0.25, "RPBE": 0.31, "ωB97M-V on a cluster": 0.46}, "agreement": "The slab's 3 methods with dispersion span 0.09 eV, or 29% of r²SCAN+rVV10's value.", "zero_point_term_to_add_eV": {"r²SCAN+rVV10": -0.19}}, {"quantity": "largest rise", "definition": "Each method's own largest rise from one state to a later one, between the reactants and the products, among the states that it calculated. In r²SCAN+rVV10 it's from the surface before the step to the products apart.", "eV": {"r²SCAN+rVV10": 0.91, "CCSD(T) on a cluster": 0.98, "HSE06-D3(BJ)": 0.92, "rev-vdW-DF2": 0.88, "RPBE": 0.9, "ωB97M-V on a cluster": 0.98}, "agreement": "The slab's 3 methods with dispersion span 0.04 eV, or 4% of r²SCAN+rVV10's value.", "zero_point_term_to_add_eV": {"r²SCAN+rVV10": -0.07}}, {"quantity": "reaction energy", "definition": "The energy of the products apart less that of the surface before the step. It's negative where the step releases energy. The surface after was relaxed from this path's end, and may not be in its lowest form.", "eV": {"r²SCAN+rVV10": 0.91, "CCSD(T) on a cluster": 0.82, "HSE06-D3(BJ)": 0.85, "rev-vdW-DF2": 0.88, "RPBE": 0.23, "ωB97M-V on a cluster": 0.83}, "agreement": "The slab's 3 methods with dispersion agree on the sign, and span 0.06 eV, or 7% of r²SCAN+rVV10's value. RPBE, without dispersion, has the same sign as r²SCAN+rVV10.", "zero_point_term_to_add_eV": {"r²SCAN+rVV10": -0.07}}, {"quantity": "reaction energy before anything leaves", "definition": "The energy of the path's end less that of the surface before the step.", "eV": {"r²SCAN+rVV10": 0.55, "CCSD(T) on a cluster": 0.51, "HSE06-D3(BJ)": 0.58, "rev-vdW-DF2": 0.55, "RPBE": 0.59, "ωB97M-V on a cluster": 0.53}, "agreement": "The slab's 3 methods with dispersion agree on the sign, and span 0.03 eV, or 5% of r²SCAN+rVV10's value. RPBE, without dispersion, has the same sign as r²SCAN+rVV10.", "zero_point_term_to_add_eV": {"r²SCAN+rVV10": 0.04}}, {"quantity": "desorption energy of what leaves", "definition": "The energy of the products apart less that of the path's end. It includes the surface's relaxation afterwards, and no barrier to it was searched for.", "eV": {"r²SCAN+rVV10": 0.37, "CCSD(T) on a cluster": 0.31, "HSE06-D3(BJ)": 0.27, "rev-vdW-DF2": 0.32, "RPBE": -0.36, "ωB97M-V on a cluster": 0.3}, "agreement": "The slab's 3 methods with dispersion agree on the sign, and span 0.10 eV, or 27% of r²SCAN+rVV10's value. RPBE, without dispersion, has the opposite sign to r²SCAN+rVV10.", "zero_point_term_to_add_eV": {"r²SCAN+rVV10": -0.11}}], "rate_constants": {"about": "log₁₀ of rates in s⁻¹ over one saddle at one site, by harmonic transition-state theory. Each takes its method's energies, and r²SCAN+rVV10's quantum vibrations of the atoms that the zero-point terms cover, with those under 50 cm⁻¹ raised to that. The spread is that of the methods with dispersion. It isn't the whole error, since tunnelling, other paths, anharmonic motion and the other atoms' entropy are left out. None is given where a barrier is too low for the theory, or from a molecule that the method binds by under 3kT. They haven't been checked against measurements, and aren't rates of growth or etching.", "tables": [{"of": "From the surface before the step over the saddle.", "rates": [{"celsius": 100, "log10_per_second": {"r²SCAN+rVV10": 2.7, "CCSD(T) on a cluster": 1.0, "HSE06-D3(BJ)": 1.8, "rev-vdW-DF2": 3.3, "RPBE": 2.0, "ωB97M-V on a cluster": 0.9}, "spread_in_decades": 2.4}, {"celsius": 200, "log10_per_second": {"r²SCAN+rVV10": 4.6, "CCSD(T) on a cluster": 3.3, "HSE06-D3(BJ)": 4.0, "rev-vdW-DF2": 5.1, "RPBE": 4.1, "ωB97M-V on a cluster": 3.2}, "spread_in_decades": 1.9}, {"celsius": 300, "log10_per_second": {"r²SCAN+rVV10": 5.9, "CCSD(T) on a cluster": 4.7, "HSE06-D3(BJ)": 5.3, "rev-vdW-DF2": 6.3, "RPBE": 5.5, "ωB97M-V on a cluster": 4.7}, "spread_in_decades": 1.6}, {"celsius": 400, "log10_per_second": {"r²SCAN+rVV10": 6.8, "CCSD(T) on a cluster": 5.8, "HSE06-D3(BJ)": 6.3, "rev-vdW-DF2": 7.1, "RPBE": 6.4, "ωB97M-V on a cluster": 5.8}, "spread_in_decades": 1.3}]}, {"of": "Backwards from the path's end over the saddle. The molecule can desorb instead, so this doesn't rank gases by how readily they react.", "rates": [{"celsius": 100, "log10_per_second": {"r²SCAN+rVV10": 11.5, "CCSD(T) on a cluster": 9.3, "HSE06-D3(BJ)": 11.0, "rev-vdW-DF2": null, "RPBE": null, "ωB97M-V on a cluster": 9.4}}, {"celsius": 200, "log10_per_second": {"r²SCAN+rVV10": 11.8, "CCSD(T) on a cluster": 10.1, "HSE06-D3(BJ)": 11.5, "rev-vdW-DF2": null, "RPBE": null, "ωB97M-V on a cluster": 10.2}}, {"celsius": 300, "log10_per_second": {"r²SCAN+rVV10": 12.1, "CCSD(T) on a cluster": 10.7, "HSE06-D3(BJ)": 11.8, "rev-vdW-DF2": null, "RPBE": null, "ωB97M-V on a cluster": 10.8}}, {"celsius": 400, "log10_per_second": {"r²SCAN+rVV10": null, "CCSD(T) on a cluster": 11.1, "HSE06-D3(BJ)": null, "rev-vdW-DF2": null, "RPBE": null, "ωB97M-V on a cluster": 11.2}}]}]}, "notes": ["A separate search over sites and conformers found no product of this equation alone that lies more than 0.05 eV below this path's.", "HSE06-D3(BJ)'s exact exchange is on VASP's coarser grid (PRECFOCK = Fast). "], "states": {"about": "All of these are r²SCAN+rVV10's, unless a key names another method. An atom's number is its place in the cell, and a bonded neighbour is any atom within about 1.3 times the sum of the covalent radii, which at a saddle can be a mere contact. Energies count from the surface before the step, with any arriving gas far away. An imaginary wavenumber is from DFT's curvature along a direction that the optimiser's model gave, so its size is roughly a lower limit. Stiff vibrations are the harmonic ones above 1300 cm⁻¹, of the atoms around the reacting bonds alone. A slab's gap and edges are those of the whole thin slab at its k-points, surface states and underside included, so they aren't the material's own. Where a molecule has no bound empty level, its LUMO is a state of its box. The dipole is the whole cell's, and is positive where its positive end is on top. Bader's charges are from VASP's smooth valence density, in basins that critic2 found, and in tests lay up to 0.23 e from those of our DFT code (about 6% of Si's, and 10% of H's). ", "in_order": [{"state": "the surface before the step", "is": "a minimum", "energy_eV": 0.0, "lengths_Å": {"H99–O103": 5.73, "B101–O96": 3.81, "O98–H99": 0.98, "H97–O98": 2.92, "B101–O103": 1.35, "O96–H97": 0.97}, "bonded_neighbours_Å": {"O96": "H97 0.97, Si72 1.63", "H97": "O96 0.97", "O98": "H99 0.98, Si74 1.60", "H99": "O98 0.98", "B101": "O103 1.35, O108 1.37, O100 1.38", "O103": "B101 1.35, C102 1.43"}, "bader_charges_e": {"O96": -1.47, "H97": 0.68, "O98": -1.51, "H99": 0.71, "B101": 2.38, "O103": -1.39}, "gap_eV": {"r²SCAN+rVV10": 6.14, "HSE06-D3(BJ)": 7.2}, "band_edges_from_the_vacuum_eV": {"r²SCAN+rVV10": {"highest_filled": -7.82, "lowest_empty": -1.68}, "HSE06-D3(BJ)": {"highest_filled": -8.68, "lowest_empty": -1.48}}, "dipole_e_Å": -0.32}, {"state": "the path's start", "is": "a minimum", "energy_eV": 0.26, "lengths_Å": {"H99–O103": 2.11, "B101–O96": 2.7, "O98–H99": 0.97, "H97–O98": 1.88, "B101–O103": 1.39, "O96–H97": 0.97}}, {"state": "the saddle", "is": "a saddle", "energy_eV": 0.85, "lengths_Å": {"H99–O103": 1.18, "B101–O96": 1.63, "O98–H99": 1.23, "H97–O98": 1.26, "B101–O103": 1.52, "O96–H97": 1.16}, "angles_deg": {"O98–H99–O103": 162, "B101–O103–H99": 108, "O103–B101–O96": 100, "H97–O96–B101": 108}, "imaginary_wavenumber_per_cm": 944, "bonded_neighbours_Å": {"O96": "H97 1.16, B101 1.63, Si72 1.64", "H97": "O96 1.16", "O98": "H99 1.23, Si74 1.61", "H99": "O103 1.18, O98 1.23", "B101": "O108 1.39, O100 1.43, O103 1.52, O96 1.63", "O103": "H99 1.18, C102 1.45, B101 1.52"}, "bader_charges_e": {"O96": -1.54, "H97": 0.67, "O98": -1.46, "H99": 0.66, "B101": 2.41, "O103": -1.31}, "gap_eV": {"r²SCAN+rVV10": 5.18, "HSE06-D3(BJ)": 6.26}, "dipole_e_Å": -0.29}, {"state": "the path's end", "is": "a minimum", "energy_eV": 0.55, "lengths_Å": {"H99–O103": 1.0, "B101–O96": 1.49, "O98–H99": 1.62, "H97–O98": 0.99, "B101–O103": 1.61, "O96–H97": 1.73}, "bonded_neighbours_Å": {"O96": "B101 1.49, Si72 1.62", "H97": "O98 0.99", "O98": "H97 0.99, Si74 1.63", "H99": "O103 1.00", "B101": "O108 1.40, O100 1.44, O96 1.49, O103 1.61", "O103": "H99 1.00, C102 1.45, B101 1.61"}, "bader_charges_e": {"O96": -1.6, "H97": 0.71, "O98": -1.49, "H99": 0.71, "B101": 2.42, "O103": -1.32}, "gap_eV": {"r²SCAN+rVV10": 4.84, "HSE06-D3(BJ)": 5.93}, "dipole_e_Å": -0.29}, {"state": "the surface after the step", "is": "a minimum", "lengths_Å": {"B101–O96": 1.38, "H97–O98": 0.97, "O96–H97": 1.89}, "stiff_vibrations_per_cm": [1314, 1410, 3695], "bonded_neighbours_Å": {"O96": "B101 1.38, Si72 1.64", "H97": "O98 0.97", "O98": "H97 0.97, Si74 1.60", "B101": "O108 1.35, O100 1.37, O96 1.38"}, "bader_charges_e": {"O96": -1.61, "H97": 0.69, "O98": -1.48, "B101": 2.39}, "gap_eV": {"r²SCAN+rVV10": 6.34, "HSE06-D3(BJ)": 7.48}, "band_edges_from_the_vacuum_eV": {"r²SCAN+rVV10": {"highest_filled": -8.09, "lowest_empty": -1.76}, "HSE06-D3(BJ)": {"highest_filled": -9.05, "lowest_empty": -1.56}}, "dipole_e_Å": -0.37}, {"state": "the leaving gas", "is": "a molecule of CH₄O", "lengths_Å": {"H99–O103": 0.96}, "stiff_vibrations_per_cm": [1367, 1467, 1488, 1501, 2983, 3037, 3109, 3797], "bonded_neighbours_Å": {"H99": "O103 0.96", "O103": "H99 0.96, C102 1.42"}, "bader_charges_e": {"H99": 0.61, "O103": -1.17}, "homo_lumo_gap_eV": {"r²SCAN+rVV10": 6.38, "HSE06-D3(BJ)": 7.05}}]}, "structures": {"about": "Positions in Å of the reacting groups and the atoms that hold them, with the vacuum along +z. The slab is periodic in its plane, so two bonded atoms may be printed a cell apart. The minima and saddles are r²SCAN+rVV10's.", "the path's start": "Si72 8.22 6.50 14.73; Si74 7.46 1.81 14.84; O96 8.31 5.19 15.67; H97 7.58 4.55 15.73; O98 7.53 2.73 16.17; H99 8.44 2.94 16.44; O100 11.24 5.24 15.82; B101 10.65 4.70 16.93; C102 10.08 2.74 18.23; O103 10.44 3.33 16.96; H104 9.17 3.20 18.62; H105 10.89 2.87 18.95; H106 9.92 1.68 18.05; O108 10.34 5.38 18.06", "the saddle": "Si72 8.30 6.46 14.69; Si74 7.47 1.89 14.82; O96 8.58 5.11 15.58; H97 7.93 4.16 15.68; O98 7.65 2.97 16.01; H99 8.78 3.04 16.49; O100 11.01 5.38 15.88; B101 9.85 4.96 16.59; C102 10.23 2.96 18.10; O103 9.85 3.45 16.79; H104 9.53 3.32 18.85; H105 11.23 3.34 18.33; H106 10.23 1.88 18.05; O108 9.57 5.54 17.82", "the path's end": "Si72 8.32 6.46 14.70; Si74 7.44 1.86 14.83; O96 8.62 5.14 15.59; H97 7.54 3.82 15.87; O98 7.46 2.86 16.10; H99 8.98 3.05 16.65; O100 11.00 5.44 15.91; B101 9.77 5.04 16.53; C102 10.49 3.02 18.01; O103 9.89 3.45 16.76; H104 9.89 3.38 18.85; H105 11.48 3.46 18.05; H106 10.54 1.93 17.98; O108 9.52 5.52 17.82"}, "run_times": ["search for the lowest product with the learned potential PET-MAD and D3(BJ), 2 runs (111 to 117 atoms): 619 to 630 s each on 16 vCPUs (AMD EPYC).", "first guesses at the step's saddles with the learned potential PET-MAD and D3(BJ), 2 runs (111 to 117 atoms): 389 to 461 s each on 16 vCPUs (Intel Xeon).", "relaxations with a learned potential, and not DFT, 2 runs (105 to 111 atoms): 8 to 53 s each on one shared H100.", "checks of the proposed structures with the learned potential PET-MAD and D3(BJ), 3 runs (111 to 117 atoms): 53 to 138 s each on 8 vCPUs (AMD EPYC, Intel Xeon).", "search for the step's paths with the learned potential PET-MAD and D3(BJ) (111 atoms): 5,310 s on 16 vCPUs (AMD EPYC).", "searches for saddles and their ends with a learned potential, and not DFT, 3 runs (111 atoms): 46 to 135 s each on one shared H100.", "single points of a molecule or a capped cluster in HSE06-D3(BJ), ωB97M-V, r²SCAN+rVV10, in a triple-zeta basis, in PySCF, 5 runs (6 to 22 atoms): 24 to 153 s each on 8 vCPUs (AMD EPYC).", "CCSD(T) of a molecule or a capped cluster in a triple-zeta basis, with MP2 in a quadruple-zeta one, in PySCF, 4 runs (16 to 22 atoms): 205 to 1,149 s each on 16 vCPUs (AMD EPYC, Intel Xeon).", "CCSD(T) of a molecule or a capped cluster in a triple-zeta basis, with MP2 in a quadruple-zeta one, in PySCF (6 atoms): 11 s on 8 vCPUs (Intel Xeon)."]}